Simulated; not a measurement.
{"formula": "Rh2Pt5Cu2", "space_group": "C2/m", "property": "Bader charges", "method": {"name": "r²SCAN, with Bader's analysis of the density", "program": "our DFT code", "known_error": "In our tests on over 100 crystals, our DFT code's and VASP's mean charges of an element differed by 0.01 e in the median, and by about 0.3 e at most, in perchlorates, where our DFT code's match a calculation with all the electrons."}, "notes": ["A Bader charge is not an oxidation state: in a salt it's usually smaller, and in an alloy it also counts how the atoms share the space.", "Our own script averages the atoms' charges, and gives any maximum of the density on a bond between two like atoms of a non-metal or metalloid to those atoms.", "Electrons between the atoms, as in an electride, count as an atom's unless the density has a maximum there.", "The values leave out spin–orbit coupling.", "The remaining notes are on the crystal's structure and ground state.", "The magnetic orders were compared without spin–orbit coupling, which is strong on Rh, and can change which is lowest."], "caution": "The crystal's structure or ground state is in some doubt; see the notes after the results.", "structure": {"cell": {"a": 11.438, "b": 3.87, "c": 6.085, "beta": 108.27}, "sites": [["Rh", "4i", 0.3314, 0, 0.0075], ["Pt", "2a", 0, 0, 0], ["Pt", "4i", 0.1182, 0, 0.6651], ["Pt", "4i", 0.4386, 0, 0.666], ["Cu", "4i", 0.2214, 0, 0.3335]], "relaxed_in": "r²SCAN", "starting_structure": "a calculated one from the Alexandria database"}, "values": {"mean_charges_e": {"Rh": 0.14, "Pt": -0.21, "Cu": 0.39}, "mean_basin_volumes_Å3": {"Rh": 13.8, "Pt": 16.0, "Cu": 10.2}}, "ground_state": {"method": "r²SCAN", "program": "our DFT code", "energy_above_hull_meV_per_atom": 63, "magnetic_order": "antiferromagnetic"}, "notes_on_the_results": {"notes": ["The remaining notes are on the crystal's structure and ground state.", "DFT often gives a metal weak moments that the real one lacks, so this one's may not be real.", "Spin–orbit coupling takes the ground state's largest spin moment from 0.60 to 0.40 μB."]}, "run_times": {"this_property": ["Our DFT code, r²SCAN single point with Bader charges (18 atoms, 432 k-points, spin-polarised): 2.3 min on 16 vCPUs (AMD EPYC)."]}}